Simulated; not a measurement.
{"formula": "BiCo3O8", "space_group": "P2_1", "property": "band gap", "method": {"name": "HSE06, without phonons or spin–orbit coupling, but for the values that name the coupling", "program": "dft", "known_error": "In our tests on 44 magnetic insulators of 3d metals, HSE06 missed the measured gap, mostly an edge of absorption, by 0.7 eV on average, and was usually too wide."}, "notes": ["That is with the moments along c, and is only an estimate, since a magnet's band edges may be other states in the two methods.", "Coordinates of k are in the reciprocal axes of the conventional cell.", "The remaining notes are on the crystal's structure and ground state.", "r²SCAN+U can choose the wrong magnetic order, or give one to a crystal that really has none."], "caution": "The crystal's structure or ground state is in some doubt; see the notes after the results.", "structure": {"cell": {"a": 8.228, "b": 8.207, "c": 8.278, "beta": 90.16}, "sites": [["Bi", "2a", 0.122, 0, 0.1277], ["Bi", "2a", 0.3725, 0.7492, 0.621], ["Co", "2a", 0.1019, 0.7222, 0.3729], ["Co", "2a", 0.1244, 0.4787, 0.6036], ["Co", "2a", 0.1465, 0.2476, 0.8522], ["Co", "2a", 0.3531, 0.4984, 0.3526], ["Co", "2a", 0.3754, 0.2712, 0.1042], ["Co", "2a", 0.3963, 0.0179, 0.8769], ["O", "2a", 0.0778, 0.7363, 0.1424], ["O", "2a", 0.1048, 0.9533, 0.3811], ["O", "2a", 0.1129, 0.7063, 0.5996], ["O", "2a", 0.1223, 0.2475, 0.6327], ["O", "2a", 0.1237, 0.5029, 0.3773], ["O", "2a", 0.1354, 0.4754, 0.8324], ["O", "2a", 0.1461, 0.2592, 0.0804], ["O", "2a", 0.1694, 0.016, 0.8688], ["O", "2a", 0.3281, 0.7268, 0.3617], ["O", "2a", 0.3513, 0.4906, 0.5792], ["O", "2a", 0.3662, 0.2688, 0.3278], ["O", "2a", 0.3728, 0.2439, 0.8795], ["O", "2a", 0.3808, 0.4935, 0.1219], ["O", "2a", 0.383, 0.0434, 0.1057], ["O", "2a", 0.3954, 0.7924, 0.8852], ["O", "2a", 0.4176, 0.0075, 0.651]], "relaxed_in": "r²SCAN+U (U = 2.3 eV on Co)", "starting_structure": "a calculated one from the Materials Project"}, "values": {"band_gap_eV": 2.06, "gap_type": "indirect, but nearly direct", "valence_top_at": "Γ", "conduction_bottom_at": "zone-boundary point k = (0.5, 0.5, −0.5)", "least_direct_gap_eV": 2.09, "least_direct_gap_at": "zone-boundary point k = (0.5, 0.5, 0)", "band_gap_with_spin_orbit_eV": 2.02, "sizes_of_the_largest_moments_within_atomic_spheres_μB": {"Co": 0.98}}, "ground_state": {"method": "r²SCAN+U", "program": "dft", "energy_above_hull_meV_per_atom": 189, "band_gap_eV": 1.09, "band_gap_with_spin_orbit_eV": 1.05, "magnetic_order": "antiferromagnetic"}, "notes_on_the_results": {"notes": ["The gap with spin–orbit coupling is HSE06's, less the 0.04 eV that the coupling takes from the gap in r²SCAN+U on this structure.", "The remaining notes are on the crystal's structure and ground state.", "The crystal's structure is within 0.1 Å of space group P4_1.", "Another structure of this formula, one from the Materials Project in space group P4_32_12, lies 6 meV per atom below the crystal."]}, "run_times": {"this_property": ["HSE06 single point with band energies (48 atoms, 16 k-points, bands at 5 k-points, spin-polarised): 6.2 min on 32 vCPUs (AMD EPYC)."]}}